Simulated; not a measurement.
{"formula": "TlPbI3", "space_group": "Cmcm", "property": "orbital make-up of the electronic states", "method": {"name": "r²SCAN+rVV10, with Löwdin's projections of the states", "program": "our DFT code", "known_error": "In our tests on 61 crystals, our DFT code and VASP agreed within 0.05 eV on a centre and 1 point on a share nine times in ten, but another choice of orbitals often changes a share by 10 to 60% of itself, and typically moves a centre by 0.1 eV, or by 0.3 for an early metal's d and 0.7 for a metal's p."}, "notes": ["Our DFT code projects the states on free atoms' orbitals, made orthogonal by Löwdin's method, and our own script averages over energy, so counts and shares are approximate.", "A shell's centre is the mean energy of the middle 80% of its filled states, over all its element's atoms, and its marks are the means around their 10% and 90% points. Its count includes its share of the bonds, so a formally empty shell has one too.", "Energies are from the valence-band top, and states are counted down to −17 eV. A shell may have gaps between its marks, so its centre is a mean and needn't be a level. Weight in a distant band can pull a mark far out, and the centre too.", "The shares of the highest filled and the lowest empty state are means over any states that are degenerate with them. Those within 0.3 eV can differ, since a flatter band nearby can outweigh that state.", "The rest of the states lies in shells that aren't named, such as most elements' outer s, or in no orbital, as between the atoms.", "These states are calculated without spin–orbit coupling, which would split I 5p, Pb 6p and Tl 6p.", "The remaining notes are on the crystal's structure and ground state.", "Without spin–orbit coupling, the gap in r²SCAN+rVV10 of a halide of Tl or Pb is typically about 10% too narrow.", "With spin–orbit coupling a gap in r²SCAN+rVV10 is usually too narrow, so it needn't be nearer the real one than the gap without."], "values": {"filled_shells": {"Tl 6s": {"electrons_per_atom": 2.0, "centre_eV": -4.0, "lower_mark_eV": -4.8, "upper_mark_eV": -0.6}, "Tl 6p": {"electrons_per_atom": 0.9, "centre_eV": null, "lower_mark_eV": null, "upper_mark_eV": -1.0}, "Pb 6s": {"electrons_per_atom": 2.0, "centre_eV": -6.91, "lower_mark_eV": -8.8, "upper_mark_eV": -1.3}, "Pb 6p": {"electrons_per_atom": 1.6, "centre_eV": null, "lower_mark_eV": null, "upper_mark_eV": -1.4}, "I 5p": {"electrons_per_atom": 5.3, "centre_eV": -1.45, "lower_mark_eV": -3.2, "upper_mark_eV": -0.4}}, "shares_within_0.3_eV_of_the_valence_band_top_percent": {"I 5p": 82, "Pb 6s": 10, "Tl 6s": 6, "Tl 6p": 1, "Pb 6p": 1, "the rest": 1}, "shares_within_0.3_eV_of_the_conduction_band_bottom_percent": {"Pb 6p": 57, "Tl 6p": 22, "I 5p": 6, "the rest": 15}, "shares_of_the_highest_filled_state_percent": {"I 5p": 87, "Pb 6s": 12}, "shares_of_the_lowest_empty_state_percent": {"Pb 6p": 61, "Tl 6p": 21, "I 5p": 2, "the rest": 16}}, "structure": {"cell": {"a": 4.617, "b": 14.915, "c": 11.796}, "sites": [["Tl", "4c", 0, 0.2473, 0.25], ["Pb", "4a", 0, 0, 0], ["I", "4c", 0, 0.919, 0.25], ["I", "8f", 0, 0.356, 0.5583]], "relaxed_in": "r²SCAN+rVV10", "starting_structure": "a measured one from the Crystallography Open Database"}, "ground_state": {"method": "r²SCAN+rVV10", "program": "our DFT code", "energy_above_hull_meV_per_atom": 0, "magnetic_order": "none"}, "notes_on_the_results": {"notes": ["Part of Tl 6p lies far down, among the s bands, which pull its lower mark down to −11.9 eV, and can pull its centre too, which comes out at −3.52 eV, so neither is given as a value.", "Part of Pb 6p lies far down, among the s bands, which pull its lower mark down to −11.3 eV, and can pull its centre too, which comes out at −3.25 eV, so neither is given as a value.", "The remaining notes are on the crystal's structure and ground state.", "An estimate puts this formula's other structure higher. It rests on a stored DFT result in our DFT code's r²SCAN, shifted by a fit to the scale of our DFT code's r²SCAN+rVV10. Only the shift depends on a structure that a learned potential relaxed."]}, "run_times": {"this_property": ["Our DFT code, r²SCAN+rVV10 single point with density of states (10 atoms, 108 k-points, 845-point k-mesh for the density of states): 35 s on 16 vCPUs (AMD EPYC)."]}}